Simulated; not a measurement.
{"formula": "Na2CaPaS4", "space_group": "P2/m", "property": "refractive index and optical absorption", "method": {"name": "r²SCAN by independent particles, moved to HSE06's gap, without excitons, local fields, phonons or spin–orbit coupling", "program": "dft", "known_error": "We have no test on magnets, and in our tests on 54 other crystals with direct gaps over 1.2 eV, it missed the refractive index measured below the gap by 3% on average."}, "notes": ["Spin–orbit coupling, which is left out, splits a partly filled f shell, and may change the gap and this spectrum markedly.", "The onsets share the error of HSE06's gap. We have no test on such magnets, and in our tests on four magnetic dioxides of actinides HSE06 missed the measured gap by 0.3 eV on average.", "The remaining notes are on the crystal's structure and ground state.", "Few compounds of Pa have been made, so a missing competing phase is likelier than usual.", "A partly filled 5f shell has several states in r²SCAN, and a calculation can end in one that is up to 0.1 eV per atom above the lowest, with another gap and another ranking of the magnetic orders.", "r²SCAN puts the filled 5f levels of protactinium too high and the empty ones too low, so the real gap may be much wider than r²SCAN's.", "With spin–orbit coupling a gap in r²SCAN is usually too narrow, so it needn't be nearer the real one than the gap without.", "r²SCAN can choose the wrong magnetic order, or give one to a crystal that really has none."], "caution": "Some of these results are doubtful; see the notes after them.", "structure": {"cell": {"a": 6.994, "b": 4.085, "c": 6.992, "beta": 109.18}, "sites": [["Na", "1a", 0, 0, 0], ["Na", "1e", 0.5, 0.5, 0], ["Ca", "1f", 0, 0.5, 0.5], ["Pa", "1g", 0.5, 0, 0.5], ["S", "2m", 0.2546, 0, 0.7292], ["S", "2n", 0.265, 0.5, 0.2684]], "relaxed_in": "r²SCAN", "starting_structure": "a calculated one from the Alexandria database"}, "values": {"refractive_index_at_long_wavelengths": 2.12, "electronic_permittivity": 4.48, "refractive_index_at_589_nm": 2.23, "refractive_index_at_589_nm_by_polarisation": {"at 36° from c": 2.12, "along b": 2.24, "at 17° from a": 2.31}, "birefringence_at_long_wavelengths": 0.122, "birefringence_at_589_nm": 0.184, "abbe_number": null, "onset_of_direct_absorption_at_1_per_μm_eV": 2.33, "onset_above_band_gap_eV": 0.27, "onset_of_direct_absorption_at_10_per_μm_eV": 4.74, "direct_absorption_at_589_nm_per_μm": 0.024, "efficiency_of_an_ideal_solar_cell_0.5_μm_thick_by_direct_absorption_percent": 12.9}, "ground_state": {"method": "r²SCAN", "program": "dft", "energy_above_hull_meV_per_atom": 13, "magnetic_order": "antiferromagnetic"}, "notes_on_the_results": {"notes": ["Every transition is moved up by 1.32 eV, which makes the least direct gap 2.07 eV, as in HSE06. That is also its band gap, to within 0.02 eV.", "The transition across r²SCAN's least direct gap is forbidden or nearly so: its Kane energy 2|p|²/m is under 0.01 eV. No transition at that point up to 3.0 eV higher has a mean Kane energy of 1 eV.", "Some polarisation reaches 1 per μm at 2.18 eV, and at 2.62 eV all of them do, a spread of 0.45 eV. The first polarisation lies at 30° from a and the last along b, 90° apart. In between, the strongest absorption falls back to 0.47 per μm, at 2.28 eV.", "Up to 9 eV, the mean ε₂, smoothed by 0.1 eV, has peaks of 0.36 at 2.5 eV and 5.9 at 5.5 eV.", "Light of 589 nm lies above the direct gap, so the index there is the real part of a complex one, which we haven't tested and which can change fast with the wavelength. The mean index rises by 0.0372 from 656 to 486 nm, for an Abbe number of 33.0, which doesn't count, since the crystal absorbs at or near those wavelengths.", "Sunlight (AM1.5G) offers 13.3 mA/cm² above the band gap of 2.06 eV, of which a film 500 nm thick on a mirror, with no reflection at its front, absorbs 8.0. With only the radiative loss of a perfect absorber with that gap, a film's efficiency would be 12.9%. That is as uncertain as the absorption near the edge.", "The shift exceeds the gap that it corrects, so the strength of the absorption near the edge is uncertain. Where that absorption is strong, the index is uncertain too, even at long wavelengths. In a magnet one shift for all transitions is crude, and those within an ion's own shell, which colour many such crystals, are missing. With Pa, spin–orbit coupling could lower the edge by anything from almost nothing to about 1.2 eV, and no value from this spectrum is corrected for that. If p, d or f levels of Pa form a band edge, spin–orbit coupling mixes them, which can brighten a weak or forbidden transition, though not one that parity forbids, and can shrink the spread between polarisations. r²SCAN misplaces the f levels of Pa, so the transitions from or to them are unreliable.", "The remaining notes are on the crystal's structure and ground state.", "The ground state's moments on protactinium are the spins alone, without the orbital moments that spin–orbit coupling brings. The real moments on protactinium, and their order, may be quite different, or they may vanish."]}, "run_times": {"this_property": ["HSE06 single point with band energies, 2 runs (16 atoms, 3×3×3 k-mesh, bands at 7 k-points, spin-polarised): 5.2 to 6.7 min each on 16 vCPUs (Intel Xeon).", "PBEsol+U single point, 3 runs (16 atoms, 8 k-points, spin-polarised): 20 s to 1.9 min each on 4 vCPUs (Intel Xeon), summing to 3.0 min.", "PBEsol+U search for the lowest filling of the orbitals (16 atoms, 8 k-points, spin-polarised, light settings): 4.5 min on 4 vCPUs (Intel Xeon).", "r²SCAN single point with independent-particle optics, 2 runs (16 atoms, 120 k-points, spin-polarised): 48 s (1 k-point for the optics, 58 empty bands) and 12 min (104 empty bands, k·p interpolation between the k-points) on 16 vCPUs (Intel Xeon).", "Together these used 7.0 vCPU-hours."]}}